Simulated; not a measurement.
{"formula": "ScZnGa2", "space_group": "P4/mmm", "property": "orbital make-up of the electronic states", "method": {"name": "r²SCAN, with Löwdin's projections of the states", "program": "our DFT code", "known_error": "In our tests on 61 crystals, our DFT code and VASP agreed within 0.05 eV on a centre and 1 point on a share nine times in ten, but another choice of orbitals often changes a share by 10 to 60% of itself, and typically moves a centre by 0.1 eV, or by 0.3 for an early metal's d and 0.7 for a metal's p."}, "notes": ["Our DFT code projects the states on free atoms' orbitals, made orthogonal by Löwdin's method, and our own script averages over energy, so counts and shares are approximate.", "A shell's centre is the mean energy of the middle 80% of its filled states, over all its element's atoms, and its marks are the means around their 10% and 90% points. Its count includes its share of the bonds, so a formally empty shell has one too.", "In our tests against measurement (in arXiv:1505.05245 and arXiv:2007.11150), r²SCAN put the d states of Zn and Cd 1.6 to 3.2 eV too high.", "Energies are from the Fermi level, and states are counted down to −17 eV. A shell may have gaps between its marks, so its centre is a mean and needn't be a level. Weight in a distant band can pull a mark far out, and the centre too.", "Densities of states are of both spins, and are converged to about 5%, except beside narrow peaks and in dips. Those at the Fermi level are averaged over about 0.1 eV, so beside a steep edge they take in its tail.", "The rest of the states lies in shells that aren't named, such as most elements' outer s, or in no orbital, as between the atoms. Most metals' empty p shells aren't projected on, so their neighbours' counts and shares take in part of that weight.", "The d shell of Sc is wide enough to take in part of the neighbours' states, so its weight in the filled states and at the Fermi level can be too high."], "values": {"filled_shells": {"Sc 3d": {"electrons_per_atom": 2.2, "centre_eV": -1.97, "lower_mark_eV": -6.0, "upper_mark_eV": -0.4}, "Zn 3d": {"electrons_per_atom": 9.9, "centre_eV": -7.57, "lower_mark_eV": -7.8, "upper_mark_eV": -7.3}, "Ga 4s": {"electrons_per_atom": 1.2, "centre_eV": -6.47, "lower_mark_eV": -9.6, "upper_mark_eV": -2.6}, "Ga 4p": {"electrons_per_atom": 2.5, "centre_eV": -3.36, "lower_mark_eV": -8.0, "upper_mark_eV": -0.8}}, "states_at_the_fermi_level_per_eV_per_atom": 0.27, "mean_states_per_eV_per_atom_in_ranges_from_the_fermi_level": {"−1.5 to 0 eV": 0.45, "−0.3 to 0 eV": 0.27, "0 to 0.3 eV": 0.27, "0 to 1.5 eV": 0.3}, "shares_at_the_fermi_level_percent": {"Sc 3d": 49, "Ga 4p": 35, "Ga 4s": 4, "Zn 3d": 1, "the rest": 11}, "states_at_the_fermi_level_per_eV_per_atom_of_its_element": {"Sc 3d": 0.54, "Zn 3d": 0.011, "Ga 4s": 0.023, "Ga 4p": 0.19}}, "structure": {"cell": {"a": 4.061, "c": 4.001}, "sites": [["Sc", "1a", 0, 0, 0], ["Zn", "1c", 0.5, 0.5, 0], ["Ga", "2e", 0, 0.5, 0.5]], "relaxed_in": "r²SCAN", "starting_structure": "a calculated one, made by putting other elements into a structure from the Materials Project or the Crystallography Open Database and relaxing it with the learned potential PET-OMat"}, "ground_state": {"method": "r²SCAN", "program": "our DFT code", "energy_above_hull_meV_per_atom": 0, "magnetic_order": "none"}, "notes_on_the_results": {"notes": ["Within 1.5 eV of the Fermi level the density of states, per eV and atom and averaged over about 0.1 eV, is highest (0.59) at −0.85 eV. Within 1.5 eV of the Fermi level it is lowest (0.26) at −0.05 eV."]}, "run_times": {"this_property": ["Our DFT code, r²SCAN single point with density of states (4 atoms, 9×9×9 k-mesh, 16×16×16 k-mesh for the density of states): 18 s on 4 vCPUs (AMD EPYC)."]}}